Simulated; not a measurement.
{"subject": "A step of wet etching: the Si–Si bond of SiH–Si under the dimer of a nine-atom cage cut from Si(100) and capped with H, attacked in water by F⁻, with 3 further water molecules", "context": "The cluster is a free molecule that stands for one site of silicon, with no lattice to hold it. The etchant is met in ammonium fluoride and buffered HF. Clusters and etchants are crossed systematically, so this needn't be a workable etch, and one step's rate isn't a film's etch rate.", "cluster_smiles": "[SiH2]1[SiH]2[SiH2][SiH]3[SiH2][SiH]1[SiH:1]([SiH2]2)[SiH2:2]3", "etchant_smiles": "[F-:3]", "numbered_atoms": "1 is the centre, 2 leaves it, and 3 or an atom like it attacks. Protons on N, O, S and halogens are free to move, so the names are of the starting forms.", "total_charge": -1, "method": {"search": "A learned potential (OrbMol-v2), with a correction for the solvent that we fitted to DFT, searched at random for the complexes, intermediates and saddles, with protons passing directly or by way of the other molecules. It kept only paths on which the named etchant breaks the named bond, though a water may bind the centre too, and which leave the cluster's other bonds whole. So an attack by another of the molecules, on another bond or on a capping group may be faster. Most of that search ran on a quicker network that we taught to copy the potential, which then refined the lowest. All structures are closed shells, so no path by way of radicals, or of the solid's own electrons and holes, was searched.", "structures_and_vibrations": "B3LYP-D4 in PySCF, in a C-PCM continuum of water with SMD's radii (but at least 2 Å for metals), then converged the lowest candidates, followed each saddle downhill to both its ends by relaxations in short steps, and gave the vibrations, by differences of its forces. Its basis is def2-SVP on H to F, and def2-TZVP on heavier atoms without the main groups' f functions, with diffuse functions on N, chalcogens and halogens. Every structure, vibration and energy here is from DFT or beyond. ", "energies": "Final energies are single points by PySCF, in the def2-TZVPD basis with density fitting, in SMD's continuum of water at 25 °C, with SMD18's radii for Br and I and at least 2 Å for each metal. Elements past Kr have def2's scalar-relativistic core potentials, and there is no other relativity, no spin–orbit coupling and no counterpoise correction. The second continuum is C-PCM, with 1.2 times the van der Waals radii (1.32 Å for H, and at least 2.4 Å for metals) and no surface tensions. The values in a vacuum are on the same structures. There most ions with two or more negative charges don't bind their last electrons, which only the basis holds in. CCSD(T) is a composite estimate of its basis limit in a vacuum, with ωB97M-V's solvation energy added: Hartree–Fock in quadruple zeta, MP2's correlation extrapolated from triple and quadruple zeta (both by PySCF), and Psi4's DLPNO-CCSD(T) less its local MP2 in triple zeta, with its normal cut-offs, but for a tight one on pairs and looser ones on triples. The bases are jun-cc-pV(n+d)Z for H, B to F and Al to Cl, cc-pwCVnZ for the d block, and aug-cc-pwCVnZ less its highest diffuse shell for the heavier p block, with core potentials from Cu on. The d block's outer cores and the heavier p block's d shells are correlated, and other cores are frozen. On 14 small reactions of ours, the local approximation was 0.014 eV (0.6% of their mean size) from canonical CCSD(T) on average, and at most 0.04 eV (3%), and bound every complex a little too weakly.", "charges_and_bond_orders": "Charges, Wiberg's bond orders (both in intrinsic atomic orbitals) and frontier levels are ωB97M-V's in SMD. Atoms are numbered by their lines in that point's own structure, and angles are in degrees.", "free_energies": "A free energy adds to each method's energy the zero-point and thermal terms of a rigid rotor and harmonic oscillator, with Grimme's free-rotor entropy for soft modes, at 1 mol/L. Each state is the lowest arrangement that was found for it, with no symmetry number or entropy of conformers, so values are for one bond. Changes of conformer and of hydrogen bonds, the moves of protons away from an intermediate's centre or within the reactants' and products' complexes, and a metal's uptake of water are all taken to be fast.", "barriers_and_rates": "The barrier is the largest rise in free energy along the path, from the separate reactants, their complex, or any intermediate that is reached before that rise's top. B3LYP-D4, with estimated thermal terms, judges which minima off the path are so reached. But where such a minimum seemed deep enough to raise the barrier, and its way in lay within about 30 kJ/mol of that top, ωB97M-V at 25 °C settles it for all methods. Every method's barrier is along the path that is lowest by ωB97M-V, which needn't be its own lowest. Rates are Eyring's, with no tunnelling or recrossing. The continuum is that of pure water at 25 °C at every temperature, which is a rough stand-in for a hot or concentrated bath, and its own entropy is counted in the energy. Bringing molecules together costs a gas's entropy here, so a barrier from the separate reactants probably grows too fast with temperature, by roughly 15 kJ/mol in 100 K, and these rates give no reliable activation energy."}, "known_errors": "These calculations missed their check against measurements, in every method. On 31 measured rates of molecules in water, ωB97M-V's barriers are 13 kJ/mol (17%) off on average, which is over a hundredfold in rate. It orders 49 of 53 clearly different pairs of molecules' rates rightly, but its differences are about as far off as the measured ones are large. Against 19 etch rates of Si, Ge and their compounds, each taken as one site's barrier, it's 27 kJ/mol (30%) off, and orders only 16 of 21 clear pairs rightly, so it doesn't predict selectivities. Its 22 activation energies are 30 kJ/mol (51%) too low on average. No molecule tested an oxidation, fluoride's attack on Si, or any bond of Si or Ge but Si–O, and nothing tested HfO₂, ZrO₂, a low-k film or any III–V compound but AlN. For Si–Si and Si–H bonds, ωB97M-V's barriers are 4 kJ/mol (5%) off on average against five etch rates of silicon, in baths with no oxidant. In our own tests, three new searches in place of the one, with an earlier and less thorough way of following them up, moved 102 barriers by 4 kJ/mol (6%) on average, 13 of them by over 10, and by at most 26. Converging and vibrating the structures again in a triple-zeta basis on every atom moved 21 smaller cases' barriers by 1.2 kJ/mol (1.4%) on average, and by at most 4. The forces leave out the grid's response. Adding it, on a finer grid, moved 34 structures' free energies by 0.3 kJ/mol on average (0.4% of a typical barrier), and by at most 3.", "separate_reactants": {"about": "The zero of every level is the cluster alone at 1 mol/L, and the etchant together with its waters at 1 mol/L, each in the continuum.", "cluster": {"centre": "Si8", "centre's_charge": 0.04, "centre's_neighbours": [{"atoms": "Si8–Si7", "group": "SiH₂(Si), which leaves", "length_ang": 2.353, "bond_order": 0.99, "charge": 0.24}, {"atoms": "Si8–Si4", "group": "SiH(Si)(Si)", "length_ang": 2.376, "bond_order": 0.98, "charge": 0.05, "angle_from_the_leaving_atom": 105}, {"atoms": "Si8–Si9", "group": "SiH₂(Si)", "length_ang": 2.353, "bond_order": 0.99, "charge": 0.24, "angle_from_the_leaving_atom": 105}, {"atoms": "Si8–H21", "group": "H", "length_ang": 1.489, "bond_order": 0.96, "charge": -0.08, "angle_from_the_leaving_atom": 114}], "highest_filled_eV": -8.945, "lowest_empty_eV": 0.28}, "etchant_with_its_waters": {"molecules": "F⁻ + 3 H₂O", "highest_filled_eV": -11.043, "imaginary_modes_counted_as_real_per_cm": ["44i"]}}, "mechanism": "direct: no adduct of the new group was found to lie on the path", "lowest_path_found": [{"point": "the reactants' complex", "molecules": "Si₉H₁₄ + F⁻ + 3 H₂O", "free_energy_at_25_C_kJ_per_mol": {"ωB97M-V": 31.3, "PBE0-D3(BJ)": 31.6, "r²SCAN-D4": 30.7, "LC-ωPBE-D3(BJ)": 31.6, "ωB97M-V in C-PCM": 39.4}, "energy_without_thermal_terms_by_ωB97M-V_kJ_per_mol": -24.1, "centre": "Si7", "centre's_charge": 0.04, "centre's_neighbours": [{"atoms": "Si7–Si9", "group": "SiH₂(Si), which leaves", "length_ang": 2.354, "bond_order": 0.99, "charge": 0.24}, {"atoms": "Si7–Si6", "group": "SiH(Si)(Si)", "length_ang": 2.374, "bond_order": 0.98, "charge": 0.04, "angle_from_the_leaving_atom": 105}, {"atoms": "Si7–Si8", "group": "SiH₂(Si)", "length_ang": 2.353, "bond_order": 0.99, "charge": 0.24, "angle_from_the_leaving_atom": 104}, {"atoms": "Si7–H23", "group": "H", "length_ang": 1.489, "bond_order": 0.96, "charge": -0.08, "angle_from_the_leaving_atom": 114}], "imaginary_modes_counted_as_real_per_cm": ["12i"]}, {"point": "saddle 1", "what": "Between the two ends of its descents, Si7–F10 forms and Si7–Si9 breaks.", "unstable_mode_per_cm": "105i", "that_mode_mostly_changes": ["Si7–Si9"], "free_energy_at_25_C_kJ_per_mol": {"ωB97M-V": 97.2, "PBE0-D3(BJ)": 107.6, "r²SCAN-D4": 101.9, "LC-ωPBE-D3(BJ)": 126.6, "ωB97M-V in C-PCM": 93.7}, "energy_without_thermal_terms_by_ωB97M-V_kJ_per_mol": 39.7, "centre": "Si7", "centre's_charge": 0.67, "centre's_neighbours": [{"atoms": "Si7–Si9", "group": "SiH₂(Si), which leaves", "length_ang": 3.31, "bond_order": 0.18, "charge": -0.28}, {"atoms": "Si7–Si6", "group": "SiH(Si)(Si)", "length_ang": 2.353, "bond_order": 0.96, "charge": 0.01, "angle_from_the_leaving_atom": 87}, {"atoms": "Si7–Si8", "group": "SiH₂(Si)", "length_ang": 2.346, "bond_order": 0.97, "charge": 0.2, "angle_from_the_leaving_atom": 76}, {"atoms": "Si7–F10", "group": "F", "length_ang": 1.668, "bond_order": 0.56, "charge": -0.57, "hydrogen_bonds_accepted": 2, "angle_from_the_leaving_atom": 75}, {"atoms": "Si7–H23", "group": "H", "length_ang": 1.505, "bond_order": 0.86, "charge": -0.18, "angle_from_the_leaving_atom": 170}], "other_imaginary_modes_counted_as_real_per_cm": ["27i"]}, {"point": "intermediate 1", "what": "an intermediate with the bond broken and a new group on the centre", "molecules": "Si₉H₁₄F⁻ + 3 H₂O", "free_energy_at_25_C_kJ_per_mol": {"ωB97M-V": 81.0, "PBE0-D3(BJ)": 92.3, "r²SCAN-D4": 88.2, "LC-ωPBE-D3(BJ)": 108.7, "ωB97M-V in C-PCM": 77.4}, "energy_without_thermal_terms_by_ωB97M-V_kJ_per_mol": 20.7, "centre": "Si7", "centre's_charge": 0.69, "centre's_neighbours": [{"atoms": "Si7–Si9", "group": "SiH₂(Si), which leaves", "length_ang": 3.663, "bond_order": 0.05, "charge": -0.26}, {"atoms": "Si7–Si6", "group": "SiH(Si)(Si)", "length_ang": 2.364, "bond_order": 0.96, "charge": -0.01, "angle_from_the_leaving_atom": 87}, {"atoms": "Si7–Si8", "group": "SiH₂(Si)", "length_ang": 2.358, "bond_order": 0.96, "charge": 0.22, "angle_from_the_leaving_atom": 82}, {"atoms": "Si7–F10", "group": "F", "length_ang": 1.684, "bond_order": 0.53, "charge": -0.6, "hydrogen_bonds_accepted": 1, "angle_from_the_leaving_atom": 168}, {"atoms": "Si7–H23", "group": "H", "length_ang": 1.479, "bond_order": 0.92, "charge": -0.13, "angle_from_the_leaving_atom": 67}]}, {"point": "saddle 2", "what": "Between the two ends of its descents, H31 moves from O12 to Si9.", "unstable_mode_per_cm": "1590i", "that_mode_mostly_changes": ["O12–H31", "Si9–H31"], "free_energy_at_25_C_kJ_per_mol": {"ωB97M-V": 118.3, "PBE0-D3(BJ)": 122.6, "r²SCAN-D4": 106.0, "LC-ωPBE-D3(BJ)": 138.9, "ωB97M-V in C-PCM": 117.2}, "energy_without_thermal_terms_by_ωB97M-V_kJ_per_mol": 75.6, "centre": "Si7", "centre's_charge": 0.74, "centre's_neighbours": [{"atoms": "Si7–Si9", "group": "SiH₃(Si), which leaves", "length_ang": 4.478, "bond_order": 0, "charge": 0.01}, {"atoms": "Si7–Si6", "group": "SiH(Si)(Si)", "length_ang": 2.35, "bond_order": 0.97, "charge": -0.01, "angle_from_the_leaving_atom": 88}, {"atoms": "Si7–Si8", "group": "SiH₂(Si)", "length_ang": 2.369, "bond_order": 0.96, "charge": 0.19, "angle_from_the_leaving_atom": 77}, {"atoms": "Si7–F10", "group": "F", "length_ang": 1.651, "bond_order": 0.59, "charge": -0.57, "hydrogen_bonds_accepted": 1, "angle_from_the_leaving_atom": 52}, {"atoms": "Si7–H23", "group": "H", "length_ang": 1.488, "bond_order": 0.93, "charge": -0.13, "angle_from_the_leaving_atom": 155}], "other_changing_bonds": [{"atoms": "Si9–H31", "length_ang": 1.763, "bond_order": 0.65}, {"atoms": "O12–H31", "length_ang": 1.349, "bond_order": 0.31}]}, {"point": "the products' complex", "molecules": "Si₉H₁₆OF⁻ + 2 H₂O", "free_energy_at_25_C_kJ_per_mol": {"ωB97M-V": -22.5, "PBE0-D3(BJ)": 3.5, "r²SCAN-D4": -16.4, "LC-ωPBE-D3(BJ)": 4.8, "ωB97M-V in C-PCM": -24.9}, "energy_without_thermal_terms_by_ωB97M-V_kJ_per_mol": -85.4, "centre": "Si7", "centre's_charge": 0.97, "centre's_neighbours": [{"atoms": "Si7–Si9", "group": "SiH₃(Si), which leaves", "length_ang": 4.891, "bond_order": 0, "charge": 0.41}, {"atoms": "Si7–Si6", "group": "SiH(Si)(Si)", "length_ang": 2.365, "bond_order": 0.9, "charge": -0.04}, {"atoms": "Si7–Si8", "group": "SiH₂(Si)", "length_ang": 2.548, "bond_order": 0.73, "charge": -0.0}, {"atoms": "Si7–F10", "group": "F", "length_ang": 1.783, "bond_order": 0.38, "charge": -0.65, "hydrogen_bonds_accepted": 1}, {"atoms": "Si7–O11", "group": "OH", "length_ang": 1.711, "bond_order": 0.67, "charge": -0.86, "hydrogen_bonds_accepted": 1}, {"atoms": "Si7–H23", "group": "H", "length_ang": 1.495, "bond_order": 0.86, "charge": -0.2}]}], "barrier": {"at_25_C_kJ_per_mol": {"ωB97M-V": 118.3, "PBE0-D3(BJ)": 122.6, "r²SCAN-D4": 106.0, "LC-ωPBE-D3(BJ)": 138.9, "ωB97M-V in C-PCM": 117.2}, "range_over_the_methods_kJ_per_mol": 32.9, "that_range_as_percent_of_ωB97M-V's_barrier": 28, "by_ωB97M-V_it_runs": "from the separate reactants to saddle 2", "its_parts_by_ωB97M-V_kJ_per_mol": {"energy_in_a_vacuum": 5.7, "the_continuum": 69.8, "zero_point_energy": -12.5, "thermal_enthalpy": 1.0, "minus_T_times_entropy": 54.3}}, "rates": [{"celsius": 25, "barrier_by_ωB97M-V_kJ_per_mol": 118.3, "log10_of_the_rate_per_second_with_1_mol_per_L_of_etchant": {"ωB97M-V": -7.9, "PBE0-D3(BJ)": -8.7, "r²SCAN-D4": -5.8, "LC-ωPBE-D3(BJ)": -11.5, "ωB97M-V in C-PCM": -7.7}, "log10_of_the_dilute_rate_constant_from_the_separate_reactants_by_ωB97M-V_L_per_mol_s": -7.9}, {"celsius": 80, "barrier_by_ωB97M-V_kJ_per_mol": 128.6, "log10_of_the_rate_per_second_with_1_mol_per_L_of_etchant": {"ωB97M-V": -6.2, "PBE0-D3(BJ)": -6.8, "r²SCAN-D4": -4.3, "LC-ωPBE-D3(BJ)": -9.2, "ωB97M-V in C-PCM": -6.0}}], "net_reaction": {"about": "That bond's reaction with the neutral reagent, between separate molecules in the continuum with no explicit water, each at 1 mol/L but for water, which is pure. Against eight measured equilibria, ωB97M-V's net reactions are 28 kJ/mol (109%) too favourable for the four in which HF replaces a borate's OH, and 6 (47%) off on average for the rest. Against the NBS tables (Wagman et al., J. Phys. Chem. Ref. Data 11, Suppl. 2, 1982), ωB97M-V in SMD hydrates a lone HF 14 kJ/mol (43%) too weakly, and a water 4 kJ/mol (16%) too strongly, which by itself makes the side with HF too high.", "smiles": "F + [SiH2]1[SiH]2[SiH2][SiH]3[SiH2][SiH]1[SiH2][SiH]3[SiH2]2 >> F[SiH]1[SiH2][SiH]2[SiH2][SiH]([SiH3])[SiH2][SiH]1[SiH2]2", "free_energy_at_25_C_kJ_per_mol": {"ωB97M-V": -68.8, "PBE0-D3(BJ)": -48.1, "r²SCAN-D4": -63.9, "LC-ωPBE-D3(BJ)": -55.7, "CCSD(T)": -58.0, "ωB97M-V in C-PCM": -68.0}, "energy_without_thermal_terms_by_ωB97M-V_kJ_per_mol": -97.0}, "other_saddles_or_held_points": {"about": "These are the structures' own B3LYP-D4 energies, with no thermal terms, above the reactants' complex. None is on the paths above.", "list": [{"between": ["the products' complex", "an adduct"], "is_a_saddle": true, "energy_kJ_per_mol": 118.6, "changing_bonds_ang": ["Si–H 1.75", "O–H 1.02", "O–H 1.37"]}]}, "starts_in_the_search": 9099, "series": ["A bond under the dimer of a nine-atom cage cut from Si(100) and capped with H, in which what changes is the centre's groups", "Si–Si bonds of a centre with H in cages cut from silicon, in which what changes is the site", "SiH–Si under the dimer of a nine-atom cage cut from Si(100) and capped with H with each etchant"], "run_times": ["search by a learned potential (OrbMol-v2) plus a model of solvation (33 atoms): 721 s on 32 vCPUs (AMD EPYC).", "convergence of saddles, with the descents to their ends, by B3LYP-D4 in C-PCM water, in PySCF, 4 runs (33 atoms): 344 to 1,837 s each on 16 vCPUs (AMD EPYC, Intel Xeon).", "relaxation of the lowest candidates by B3LYP-D4 in C-PCM water, in PySCF, 5 runs (23 to 33 atoms): 46 to 1,098 s each on 16 vCPUs (AMD EPYC, Intel Xeon).", "vibrations by B3LYP-D4 in C-PCM water, in PySCF, 12 runs (23 to 33 atoms): 396 to 892 s each on 32 vCPUs (AMD EPYC, Intel Xeon).", "search by a learned potential (OrbMol-v2) plus a model of solvation, 3 runs (10 to 25 atoms): 33 to 209 s each on 16 vCPUs (AMD EPYC, Intel Xeon).", "relaxation of the lowest candidates by B3LYP-D4 in C-PCM water, in PySCF, 2 runs (2 to 10 atoms): 12 to 149 s each on 4 vCPUs (AMD EPYC, Intel Xeon).", "vibrations by B3LYP-D4 in C-PCM water, in PySCF, 2 runs (2 to 10 atoms): 7 to 75 s each on 4 vCPUs (AMD EPYC, Intel Xeon).", "search by a learned potential (OrbMol-v2) plus a model of solvation (2 atoms): 11 s on 4 vCPUs (AMD EPYC).", "def2-TZVPD single points in PySCF, in four functionals in SMD water, and in ωB97M-V also in C-PCM and a vacuum, 5 runs (33 atoms): 917 to 1,132 s each on 8 vCPUs (AMD EPYC).", "def2-TZVPD single points in PySCF, in four functionals in SMD water, and in ωB97M-V also in C-PCM and a vacuum, 4 runs (2 to 25 atoms): 11 to 645 s each on 4 vCPUs (AMD EPYC, Intel Xeon)."]}